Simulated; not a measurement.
{"formula": "TlCuMnTeSe2", "space_group": "P2_1/m", "property": "magnetic ground state among collinear orders", "method": {"name": "r²SCAN", "program": "dft", "known_error": "On metals of V to Ni other than oxides and halides in our tests, it told rightly whether a magnet has a net moment or is an antiferromagnet in 82 of 96, made strong magnets' net moments 14% too large on average, and gave moments to 13 of 22 that have no magnetic order. Its competing phases and elements may have used any of our builds. Put on one zero, their energies agreed within 0.13 meV per atom in nine of ten, but about one magnetic run in fifty ended in another state."}, "notes": ["The moments are spins alone, and a site's is that within a sphere whose radius is about 0.4 of its atom's shortest bond.", "A label such as Se1 counts that element's sites, in the structure's order.", "The values with spin–orbit coupling rest on a further run, with no atom moved and the spins started along c. All the others leave it out.", "The polarisation is averaged over about 0.1 eV.", "Moments that are too large can reverse the polarisation's sign, as they do in iron.", "In our tests r²SCAN made most magnetic metals' net moments too large, a few by over half. A weak moment can be several times too large, and even a large one may not be real.", "Without a U, r²SCAN can turn an insulating sulfide or selenide with moments into a metal, as r²SCAN did GaV₄S₈ in our tests, though most such metals had no gap in HSE06 either."], "caution": "Some of these results are doubtful; see the notes after them.", "values": {"magnetic_order": "ferromagnetic", "kind_of_order_is_decided_in_this_method": true, "net_moment_μB_per_formula_unit": 3.15, "magnetisation_T": 0.25, "site_moments_μB": {"Cu": -0.09, "Mn": 3.67, "Te": -0.17, "Se1": -0.09, "Se2": -0.16}, "spin_polarisation_at_fermi_level_percent": 48, "with_spin_orbit": {"sizes_of_spin_moments_μB": {"Mn": 3.68, "Te": 0.16, "Se": 0.13}, "net_spin_moment_μB_per_formula_unit": 3.18}, "without_it_on_the_same_k_points": {"sizes_of_spin_moments_μB": {"Mn": 3.67, "Te": 0.17, "Se": 0.13}, "net_spin_moment_μB_per_formula_unit": 3.12}, "list_of_orders": [{"order": "parallel spins", "energy_meV_per_magnetic_atom": 0}, {"order": "spins opposed in none of the Mn–Mn pairs at 3.81 Å, all at 7.17 Å and none at 7.25 Å", "energy_meV_per_magnetic_atom": 18.7}, {"order": "spins opposed in none of the Mn–Mn pairs at 3.81 Å, none at 7.17 Å and half at 7.25 Å", "energy_meV_per_magnetic_atom": 26}, {"order": "spins opposed in all of the Mn–Mn pairs at 3.81 Å, all at 7.17 Å and none at 7.25 Å", "energy_meV_per_magnetic_atom": 55}]}, "structure": {"cell": {"a": 8.336, "b": 3.895, "c": 9.591, "beta": 111.52}, "sites": [["Tl", "2e", 0.2276, 0.25, 0.2087], ["Cu", "2e", 0.4257, 0.25, 0.9109], ["Mn", "2e", 0.8234, 0.25, 0.35], ["Te", "2e", 0.4026, 0.25, 0.6311], ["Se", "2e", 0.7377, 0.25, 0.0683], ["Se", "2e", 0.9662, 0.25, 0.6327]], "relaxed_in": "r²SCAN", "starting_structure": "a calculated one from the Open Quantum Materials Database"}, "ground_state": {"method": "r²SCAN", "program": "dft", "energy_above_hull_meV_per_atom": 52}, "notes_on_the_results": {"notes": ["By their coarse meshes of k-points, the list's energies can be several meV off.", "This is the lowest state found from ten collinear starts. The list's distances and energies, per Mn, are from rougher runs with fewer k-points, on the structure relaxed from parallel spins. With the two compared states relaxed and with the full k-points, the best other state lies 16.4 meV per Mn higher. The list leaves out further states, from +60 up.", "It isn't a half-metal: the minority spin has a gap of 0.95 eV, but the Fermi level lies 0.19 eV below it."]}}